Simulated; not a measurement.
{"formula": "LiTl3Mn2Cl8", "space_group": "P-3m1", "property": "magnetic ground state among collinear orders", "method": {"name": "r²SCAN+U+rVV10 (U = 1.7 eV on Mn)", "program": "dft", "known_error": "On oxides and halides with a U in our tests, it told rightly whether a magnet has a net moment or is an antiferromagnet in 158 of 184, missed measured ordered moments by 0.3 μB on average, and gave an order to 10 of 11 that really have none. Its competing phases and elements may have used any of our builds. Put on one zero, their energies agreed within 0.13 meV per atom in nine of ten, but about one magnetic run in fifty ended in another state."}, "notes": ["The moments are spins alone, and a site's is that within a sphere whose radius is about 0.4 of its atom's shortest bond.", "A label such as Cl1 counts that element's sites, in the structure's order.", "The values with spin–orbit coupling rest on a further run, with no atom moved and the spins started along c. All the others leave it out.", "In our tests on five chlorides and bromides, the gap in r²SCAN with a U was up to 1.5 eV too narrow.", "With spin–orbit coupling a gap in r²SCAN+U+rVV10 is usually too narrow, so it needn't be nearer the real one than the gap without."], "caution": "Some of these results are doubtful; see the notes after them.", "values": {"magnetic_order": "antiferromagnetic", "kind_of_order_is_decided_in_this_method": true, "net_moment_μB_per_formula_unit": 0.0, "site_moments_μB": {"Mn": [4.27, -4.27], "Cl1": [0.03, -0.03], "Cl2": [0.04, -0.04]}, "with_spin_orbit": {"sizes_of_spin_moments_μB": {"Mn": 4.27}}, "without_it_on_the_same_k_points": {"sizes_of_spin_moments_μB": {"Mn": 4.27}}, "list_of_orders": [{"order": "the ground state's order (spins opposed in 2/3 of the Mn–Mn pairs at 5.40 Å and 2/3 at 6.71 Å)", "energy_meV_per_magnetic_atom": -1.9}, {"order": "spins opposed in 1/3 of the Mn–Mn pairs at 5.40 Å and 2/3 at 6.71 Å", "energy_meV_per_magnetic_atom": -1.7}, {"order": "spins opposed in all of the Mn–Mn pairs at 5.40 Å and all at 6.71 Å", "energy_meV_per_magnetic_atom": -1.6}, {"order": "spins opposed in 2/3 of the Mn–Mn pairs at 5.40 Å and 1/3 at 6.71 Å", "energy_meV_per_magnetic_atom": -1.6}, {"order": "parallel spins", "energy_meV_per_magnetic_atom": 0}]}, "structure": {"cell": {"a": 7.008, "c": 8.929}, "sites": [["Li", "1a", 0, 0, 0], ["Tl", "1b", 0, 0, 0.5], ["Tl", "2d", "1/3", "2/3", 0.11], ["Mn", "2d", "1/3", "2/3", 0.7002], ["Cl", "2d", "1/3", "2/3", 0.4422], ["Cl", "6i", 0.1594, 0.8406, 0.8178]], "relaxed_in": "r²SCAN+U+rVV10 (U = 1.7 eV on Mn)", "starting_structure": "a calculated one from the Alexandria database"}, "ground_state": {"method": "r²SCAN+U+rVV10", "program": "dft", "energy_above_hull_meV_per_atom": 79}, "notes_on_the_results": {"notes": ["By their coarse meshes of k-points, the list's energies can be several meV off.", "Spins are opposed in 2/3 of the Mn–Mn pairs at 5.40 Å and in 2/3 at 6.71 Å. The spins form alternating (012) layers, 3.6 Å apart.", "This is the lowest state found from eight collinear starts. The list's distances and energies, per Mn, are from rougher runs with fewer k-points, on the structure relaxed from parallel spins. With the full k-points, and relaxed only where that promised a gain, this state lies 1.9 meV per Mn below parallel spins. Relaxing this order promised next to no gain, so its structure is the one to which the parallel start relaxed. The list leaves out further states, from −1.4 up."]}}